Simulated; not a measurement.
{"formula": "C16H14ClNO", "space_group": "P2_1", "property": "effective masses", "method": {"name": "r²SCAN+rVV10 without spin–orbit coupling or phonons, as the bare bands' conductivity masses, averaged over each edge's carriers at 300 K", "program": "The DFT code and BoltzTraP2 26.3.1"}, "notes": ["A carrier's mass is the harmonic mean over directions.", "The distance to the next band is the least at one k-point, among the states within 0.1 eV of the edge.", "A density-of-states mass gives the effective density of states at 300 K, and can lie under the conductivity mass where a band isn't parabolic.", "Coordinates of k are in the reciprocal axes of the conventional cell.", "The remaining notes are on the crystal's structure and ground state.", "In a crystal of molecules, the gap in r²SCAN+rVV10 was typically 35 to 45% narrower than by G₀W₀ in our tests."], "values": {"electron_mass_mₑ": 7.9, "electron_masses_by_direction_mₑ": {"at 2° from a": 3.6, "along b": 13, "at 2° from the normal to the ab plane": 49}, "electron_density_of_states_mass_mₑ": 11, "effective_density_of_conduction_states_at_300_K_per_cm3": 9.7e+20, "conduction_bottom_at": "near k = (0, 0.39, 0.06)", "distance_to_the_next_conduction_band_eV": 0.0, "hole_mass_mₑ": 20, "hole_masses_by_direction_mₑ": {"at 4° from a": 9.9, "along b": 38, "at 4° from the normal to the ab plane": 46}, "hole_density_of_states_mass_mₑ": 16, "effective_density_of_valence_states_at_300_K_per_cm3": 1.7e+21, "valence_top_at": "zone-boundary point k = (0.5, 0, −0.5)", "distance_to_the_next_valence_band_eV": 0.0}, "structure": {"cell": {"a": 8.823, "b": 7.358, "c": 9.788, "beta": 100.88}, "sites": [["C", "2a", 0.0251, 0, 0.2781], ["C", "2a", 0.0348, 0.6902, 0.6861], ["C", "2a", 0.0359, 0.484, 0.8785], ["C", "2a", 0.0941, 0.3271, 0.3482], ["C", "2a", 0.1091, 0.4721, 0.2601], ["C", "2a", 0.1839, 0.3747, 0.9163], ["C", "2a", 0.2063, 0.3109, 0.4689], ["C", "2a", 0.2314, 0.5933, 0.2901], ["C", "2a", 0.2919, 0.6537, 0.8213], ["C", "2a", 0.3153, 0.4773, 0.8746], ["C", "2a", 0.3267, 0.4342, 0.5033], ["C", "2a", 0.3397, 0.5759, 0.4124], ["C", "2a", 0.4099, 0.7495, 0.7774], ["C", "2a", 0.4178, -0.0005, 0.151], ["C", "2a", 0.4448, 0.1717, 0.2097], ["C", "2a", 0.4627, 0.4024, 0.889], ["H", "2a", 0.0183, 0.3916, 0.664], ["H", "2a", 0.0228, 0.4878, 0.1664], ["H", "2a", 0.0507, 0.9376, 0.0634], ["H", "2a", 0.0978, 0.6811, 0.6001], ["H", "2a", 0.1508, 0.9955, 0.3029], ["H", "2a", 0.1709, 0.2416, 0.8655], ["H", "2a", 0.2084, 0.3493, 0.0284], ["H", "2a", 0.2416, 0.7006, 0.2168], ["H", "2a", 0.303, 0.9416, 0.1347], ["H", "2a", 0.3524, 0.2473, 0.2422], ["H", "2a", 0.3884, 0.8859, 0.7367], ["H", "2a", 0.4083, 0.4193, 0.6002], ["H", "2a", 0.4344, 0.6713, 0.4382], ["H", "2a", 0.4832, 0.2665, 0.9318], ["O", "2a", 0.0726, 0.6702, 0.9216], ["N", "2a", 0.1449, 0.7424, 0.813], ["Cl", "2a", 0.1975, 0.1294, 0.5821]], "relaxed_in": "r²SCAN+rVV10", "starting_structure": "a measured one from the Crystallography Open Database"}, "ground_state": {"method": "r²SCAN+rVV10", "program": "dft", "energy_above_hull_meV_per_atom": 270, "magnetic_order": "none"}, "notes_on_the_results": {"on_the_method": {"known_error": "We have no test on crystals of molecules or on bands as narrow as its electrons' and holes', whose masses depend strongly on the functional, and whose real carriers often hop as small polarons."}}, "run_times": {"this_property": ["r²SCAN+rVV10 single point with band energies, 6 runs (66 atoms, 18 k-points): from 17 s (bands at 2 k-points) to 4.3 min (bands at 225 k-points) on 16 vCPUs (Intel Xeon), summing to 12 min.", "BoltzTraP2, band interpolation and Boltzmann transport (66 atoms, 9 bands, 262 irreducible k-points): 3 s on 4 vCPUs (AMD EPYC).", "Together these used 3.1 vCPU-hours."]}}